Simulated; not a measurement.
{"property": "core-level binding energies and their shifts (XPS)", "surface": "α-cristobalite SiO₂(101) with 4.9 single silanols per nm²", "species": "What this step leaves on the surface.", "step": "Co-reactant's ligand exchange, on α-cristobalite SiO₂(101) with 4.9 single silanols per nm²: first Zr(NMe₂)₄ binds at O–H and loses NMe₂ as HNMe₂; and in this step NH₃ replaces the grafted group's NMe₂ with NH₂, releasing HNMe₂", "equation": "O–Zr(NMe₂)₃* + NH₃ → O–Zr(NH₂)(NMe₂)₂* + HNMe₂", "notation": "A star marks what is bound to the surface. The atoms before a grafted atom count the surface's hydrogens that its ligands have taken, and it may be bonded to more. NMe₂ is dimethylamido.", "molecules": ["Zr(NMe₂)₄, tetrakis(dimethylamido)zirconium (TDMAZ)", "NH₃, ammonia", "HNMe₂, dimethylamine"], "structure_from": "r²SCAN+rVV10 in our DFT code relaxed it, after a search with a learned potential. Nothing here shows that the step occurs, and the product may have lower forms.", "series": ["Core levels after a step on several surfaces: first Zr(NMe₂)₄ binds at X–H and loses NMe₂ as HNMe₂; and in this step NH₃ replaces the grafted group's NMe₂ with NH₂, releasing HNMe₂, changing the surface", "Core levels after a step on α-cristobalite SiO₂(101) with 4.9 single silanols per nm²: first M(NMe₂)₄ binds at O–H and loses NMe₂ as HNMe₂; and in this step NH₃ replaces the grafted group's NMe₂ with NH₂, releasing HNMe₂, changing the central atom M", "Core levels after a step on α-cristobalite SiO₂(101) with 4.9 single silanols per nm²: first ZrL₄ binds at O–H and loses L as HL; and in this step NH₃ replaces the grafted group's L with NH₂, releasing HL, changing the ligand L", "Core levels after a step on α-cristobalite SiO₂(101) with 4.9 single silanols per nm²: first a precursor of Zr binds at O–H and loses NMe₂ as HNMe₂; and in this step NH₃ replaces the grafted group's NMe₂ with NH₂, releasing HNMe₂, changing the rest of the precursor", "Core levels after a step on α-cristobalite SiO₂(101) with 4.9 single silanols per nm²: first Zr(NMe₂)₄ binds at O–H and loses NMe₂ as HNMe₂; and in this step HY replaces the grafted group's NMe₂ with Y, releasing HNMe₂, changing the molecule HY"], "slab": "The slab was cut from the bulk crystal, with two sheets of tetrahedra. Its lowest layers are held at the bulk's places, and their cut bonds are capped with H. Its top was annealed with the learned potential PET-MAD-S 1.6, and r²SCAN+rVV10 then chose among several forms. Here its cell has 64 O, 32 Si, 29 H, Zr, 4 C and 3 N in all, on 1.63 nm², which makes 0.61 of the added species per nm².", "definition": "A binding energy is the energy that takes one electron out of that atom's core shell, with the other electrons relaxed and the nuclei held, as in the main line of an X-ray photoelectron spectrum (XPS). It counts from the clean face's vacuum level, with the substrate's own lines held where they are on the clean face, as spectra are aligned in practice. A measured spectrum counts from the sample's Fermi level, and so lies several eV lower, so it's the distances between the lines here, the substrate's included, that compare with one. A shift is this line less the other, so that a positive one is a higher binding energy. Its initial-state part is the change in the depth of the shell's Kohn–Sham level without a hole, and its final-state part is the rest, which is negative where the hole is better screened. Satellites, multiplets and vibrations are left out.", "method": "Plane-wave PAW DFT in VASP 6.6.1, in r²SCAN, HSE06 and PBEsol, all on that one structure, with a cutoff of 450 eV, real-space projectors, Gaussian smearing of 0.05 eV, the Γ point, and the Coulomb kernel cut off across the vacuum. The PAW files are O, Si_GW, H, Zr_sv, C and N_GW. Each energy is the difference of two self-consistent total energies, with and without the hole (ΔSCF). The hole is spherical and has no spin, and the rest of the core is frozen. The runs have no spin. The electron leaves the slab. Our own classical correction turns the thin slab, with a hole in every cell, into a thick solid with one hole. It treats the hole as a charge in a layered dielectric (after Komsa and Pasquarello, Phys. Rev. Lett. 110, 095505, 2013), whose permittivity is the slab's own answer to a field in r²SCAN. With a hole the bands' fillings are held, with few or no empty bands, so VASP's warnings of too few bands and of their order are expected. The energy is minimised until a step gains under 3 meV, or for at most 16 steps (twice, if those still gain over 30), in PBEsol from the ground state's orbitals, and then in each other functional from the last one's. That aims at the state which grows out of the ground state, though where the hole pulls an empty level down, electrons can drift into it. Charges are Bader's, from critic2, and count the hole's own. They're only a rough guide to a shift, since a hole makes its atom's basin swell, and the border between two atoms of one element moves easily. So a species' gain of Bader electrons overstates what the hole draws from the slab, most of all where its atom is bonded to the surface. A bond here is a distance within about 0.4 Å of the sum of two covalent radii.", "scale": "The calculation gives only differences, so each functional is made to match one measured line of each element, which no shift depends on: Zr 3d5/2 at 178.8 eV from the Fermi level in zirconium (as given by the X-Ray Data Booklet), with HSE06 made to match r²SCAN on ZrCl4 gas instead; N 1s at 405.52 eV in NH3 gas (as given by Jana and Herbert, 2023); C 1s at 290.84 eV in CH4 gas (as given by Wang and Chong, 2025); O 1s at 539.9 eV in H2O gas (as given by Ozaki et al., 2016); Si 2p3/2 at 107.1 eV in SiH4 gas (our estimate from the 107.3 eV that Ozaki et al., 2016 give for Si 2p, which we take for the doublet's centre). ", "known_errors": "Our lab check was on OH, water and small molecules on oxides, half of them on TiO₂. r²SCAN missed 14 measured shifts between two lines of one element in one sample by 0.30 eV on average, or 11% of their mean size (HSE06 by 0.31 eV and PBEsol by 0.29 eV), and by 1.1 at most, and had the right sign in 14 of the 14 of 0.2 eV or more. It missed 4 distances between lines of unlike elements by 0.34 eV on average, or 0.16% (HSE06 by 0.26 eV and PBEsol by 0.53 eV), and by 0.5 at most. That met our own marks. It had no case like this one, with such a species on this sort of substrate, so these values' errors may be larger. A transition metal's own line in a compound is less sure: r²SCAN missed 6 measured shifts of Ti, Cr, Fe and Co between gases by 0.45 eV on average, or 18% (HSE06 by 0.30 eV). The scale of Zr is set in a metallic crystal, and carries over to other materials less well. On such scales r²SCAN's binding energies of gases were off from measurements by -0.1 to +0.1 eV for Sn, -1.2 to -0.3 eV for Ti, -1.1 to -0.3 eV for Cr, +0.3 to +0.4 eV for Fe and +0.2 to +0.9 eV for Co (at most 0.3%), and no other element was tested. A distance between such a line and another element's has that error too, and shifts between like compounds should be surer. On the molecules by which we chose the PAW files, r²SCAN's shifts differed on average from those of all-electron PySCF, whose whole core relaxes, by 0.05 eV for Zr (2%; 4 molecules; 0.05 eV in the final-state part alone), 0.04 eV for N (1%; 8 molecules; 0.02 eV in the final-state part alone), 0.05 eV for C (1%; 10 molecules; 0.03 eV in the final-state part alone), 0.03 eV for O (2%; 8 molecules; 0.05 eV in the final-state part alone) and 0.18 eV for Si (7%; 6 molecules; 0.11 eV in the final-state part alone). In tests on a few insulators and semiconductors, a line moved by 0.03 eV on average and 0.16 at most with the holes twice as far apart, at the same coverage (21 holes, in PBEsol); by 0.03 eV on average and 0.10 at most with a thicker slab (9 holes, in PBEsol); by 0.01 eV on average and 0.08 at most with a finer k-mesh (15 holes, in PBEsol); by 0.03 eV on average and 0.13 at most with a cutoff of 600 eV and exact projectors (9 holes, in r²SCAN). Between our thin slabs of one compound, the distance of the substrate's own lines from each other varies by up to about 0.4 eV (0.7 in SrTiO₃). No shift of a surface species from a free molecule was checked against measurements, and such a one also has the error of the face's vacuum level. The lines are for this coverage, and include the field of the species in the other cells. In three PBEsol tests outside metals, a quarter of the coverage moved a line by 0.14 to 0.37 eV, or 14 to 27% of the species' change to the vacuum level. A line also depends on its structure: bonds 0.02 Å shorter moved one molecule's Hf 4f by 0.22 eV.", "doubts_on_the_structure": ["Each line's atom is described by its bonds in the structure that was used."], "substrate": {"about": "Its own lines are of a hole on one atom near the clean slab's middle, which is only 4 Å under its outermost atoms, moved by their initial-state shifts to the mean of that element's atoms there.", "binding_energy_eV": {"Si 2p3/2": {"r²SCAN": 108.64, "HSE06": 108.69, "PBEsol": 108.4}, "O 1s": {"r²SCAN": 537.97, "HSE06": 537.95, "PBEsol": 537.94}}, "electronic_permittivity_in_the_slab's_middle_in_r²SCAN": 2.2, "change_of_the_vacuum_level_from_the_clean_face's_in_r²SCAN_eV": -0.47}, "lines": [{"line": "Zr 3d5/2", "atom": "Zr1", "which_is": "Zr in C4H14N3Zr, bonded to 3 N, and to 2 O of the surface", "atoms_like_it_with_itself": 1, "bond_lengths_ang": {"N": [2.03, 2.04, 2.13], "surface O": [2.0, 2.56]}, "height_over_the_clean_face's_outermost_heavy_atom_ang": 1.4, "binding_energy_eV": {"r²SCAN": 186.24, "HSE06": 186.24, "PBEsol": 185.93}, "shifts": [{"from": "free Zr(NMe2)4's Zr bonded to 4 N", "eV": {"r²SCAN": 1.03, "HSE06": 1.02, "PBEsol": 1.0}, "initial-state_part_in_r²SCAN_eV": 1.3, "final-state_part_in_r²SCAN_eV": -0.27}], "in_r²SCAN": {"bader_charge_without_and_with_the_hole_e": [2.46, 2.41], "species'_gain_of_bader_electrons_with_the_hole": 0.22, "correction_for_the_hole's_images_already_included_eV": 2.27}}, {"line": "N 1s", "atom": "N2", "which_is": "N in C4H14N3Zr, bonded to 2 H and Zr", "atoms_like_it_with_itself": 1, "bond_lengths_ang": {"H": [1.01, 1.01], "Zr": [2.13]}, "hydrogen_bonds": ["accepted from O, 1.68 Å from the H"], "height_over_the_clean_face's_outermost_heavy_atom_ang": 1.5, "binding_energy_eV": {"r²SCAN": 403.32, "HSE06": 403.36, "PBEsol": 403.36}, "shifts": [{"from": "free NH3's N bonded to 3 H", "eV": {"r²SCAN": -2.2, "HSE06": -2.16, "PBEsol": -2.16}, "initial-state_part_in_r²SCAN_eV": 0.1, "final-state_part_in_r²SCAN_eV": -2.3}], "in_r²SCAN": {"bader_charge_without_and_with_the_hole_e": [-1.41, -1.29], "species'_gain_of_bader_electrons_with_the_hole": 0.15, "correction_for_the_hole's_images_already_included_eV": 2.23}}, {"line": "C 1s", "atom": "C3", "which_is": "C in C4H14N3Zr, bonded to 3 H and N", "atoms_like_it_with_itself": 4, "bond_lengths_ang": {"H": [1.09, 1.1, 1.1], "N": [1.45]}, "height_over_the_clean_face's_outermost_heavy_atom_ang": 2.3, "binding_energy_eV": {"r²SCAN": 290.77, "HSE06": 290.79, "PBEsol": 290.74}, "shifts": [{"from": "free Zr(NMe2)4's C bonded to 3 H and N (the mean of 8 such atoms, at 290.89 eV in r²SCAN, which lie from 290.81 to 290.98)", "eV": {"r²SCAN": -0.12, "HSE06": -0.13, "PBEsol": -0.13}, "initial-state_part_in_r²SCAN_eV": 0.43, "final-state_part_in_r²SCAN_eV": -0.55}], "in_r²SCAN": {"bader_charge_without_and_with_the_hole_e": [0.39, -0.77], "species'_gain_of_bader_electrons_with_the_hole": 0.08, "range_of_the_like_atoms'_initial-state_shifts_from_this_one_eV": [-0.01, 0.25], "correction_for_the_hole's_images_already_included_eV": 2.3}}, {"line": "N 1s", "atom": "N4", "which_is": "N in C4H14N3Zr, bonded to 2 C and Zr", "atoms_like_it_with_itself": 2, "bond_lengths_ang": {"C": [1.44, 1.45], "Zr": [2.03]}, "height_over_the_clean_face's_outermost_heavy_atom_ang": 2.7, "binding_energy_eV": {"r²SCAN": 403.02, "HSE06": 403.04, "PBEsol": 403.2}, "shifts": [{"from": "free Zr(NMe2)4's N bonded to 2 C and Zr", "eV": {"r²SCAN": 0.17, "HSE06": 0.17, "PBEsol": 0.19}, "initial-state_part_in_r²SCAN_eV": 0.65, "final-state_part_in_r²SCAN_eV": -0.48}], "in_r²SCAN": {"bader_charge_without_and_with_the_hole_e": [-1.31, -1.21], "species'_gain_of_bader_electrons_with_the_hole": 0.12, "range_of_the_like_atoms'_initial-state_shifts_from_this_one_eV": [0.0, 0.13], "correction_for_the_hole's_images_already_included_eV": 2.31}}, {"line": "O 1s", "atom": "O5", "which_is": "surface O bonded to H and Si, and to Zr of the species", "atoms_like_it_with_itself": 1, "bond_lengths_ang": {"H": [0.97], "Si": [1.65], "species Zr": [2.56]}, "height_over_the_clean_face's_outermost_heavy_atom_ang": 0.0, "binding_energy_eV": {"r²SCAN": 538.95, "HSE06": 538.96, "PBEsol": 538.84}, "shifts": [{"from": "the substrate's own line", "eV": {"r²SCAN": 0.97, "HSE06": 1.01, "PBEsol": 0.9}, "initial-state_part_in_r²SCAN_eV": 0.81, "final-state_part_in_r²SCAN_eV": 0.16}], "in_r²SCAN": {"bader_charge_without_and_with_the_hole_e": [-1.48, -0.91], "correction_for_the_hole's_images_already_included_eV": 2.1}}, {"line": "O 1s", "atom": "O6", "which_is": "surface O bonded to Si, and to Zr of the species", "atoms_like_it_with_itself": 1, "bond_lengths_ang": {"Si": [1.59], "species Zr": [2.0]}, "height_over_the_clean_face's_outermost_heavy_atom_ang": -0.3, "binding_energy_eV": {"r²SCAN": 536.28, "HSE06": 536.27, "PBEsol": 536.32}, "shifts": [{"from": "the substrate's own line", "eV": {"r²SCAN": -1.69, "HSE06": -1.68, "PBEsol": -1.63}, "initial-state_part_in_r²SCAN_eV": -0.99, "final-state_part_in_r²SCAN_eV": -0.7}], "in_r²SCAN": {"bader_charge_without_and_with_the_hole_e": [-1.5, -0.85], "correction_for_the_hole's_images_already_included_eV": 2.11}}], "agreement_of_the_functionals": {"shifts_whose_sign_they_agree_on": 6, "shifts_whose_sign_they_disagree_on": 0, "their_mean_span": "0.04 eV, or 4% of the shifts' mean size"}, "clean_face's_top_atoms'_binding_energies_in_r²SCAN_eV": ["O bonded to H and Si, 0.3 Å deep: 538.52", "O bonded to 2 Si, 1.3 Å deep: 538.13", "O bonded to 2 Si, 1.9 Å deep: 538.04", "O bonded to 2 Si, 2.9 Å deep: 537.98"], "structure": {"about": "In Å, with z along the outward normal. The atoms with lines are numbered, and the rest of the species and the slab's nearest atoms follow.", "cell_ang": [[12.857, 0.0, 0.0], [-2.052, 12.692, 0.0], [0.0, 0.0, 23.0]], "atoms": ["Zr1 0.00 0.00 0.00", "N2 0.47 2.07 0.13", "C3 -2.69 0.80 0.97", "N4 -1.52 0.04 1.35", "O5 2.18 0.04 -1.34", "O6 -1.03 -0.35 -1.68", "C 2.34 -1.71 1.44", "N 1.07 -1.55 0.79", "C 0.33 -2.80 0.68", "H 2.99 -2.42 0.91", "H 2.87 -0.75 1.49", "H 2.24 -2.08 2.47", "H -0.62 -2.65 0.16", "H 0.09 -3.22 1.66", "H 0.90 -3.55 0.11", "C -1.69 -0.62 2.63", "H -2.55 1.26 -0.01", "H -3.58 0.17 0.92", "H -2.90 1.61 1.68", "H -0.80 -1.19 2.88", "H -1.87 0.11 3.44", "H -2.55 -1.30 2.61", "H 0.31 2.56 1.01", "H 1.33 2.46 -0.26", "H 2.48 -0.86 -1.19", "Si -1.27 -0.93 -3.14", "Si 2.53 0.73 -2.80", "H -0.74 2.81 -0.77", "H -3.76 2.89 -1.36", "O 1.22 1.60 -3.14", "O 2.74 -3.40 -1.70", "O -1.50 3.25 -1.30", "H 3.66 -3.42 -1.40", "O -0.76 0.16 -4.25", "O -0.41 -2.30 -3.33", "O 2.76 -0.43 -3.90", "O 3.82 1.70 -2.68", "O -2.80 -1.36 -3.46", "O -4.68 2.89 -1.66", "Si 0.02 1.57 -4.24"]}, "run_times": ["the ground state of a slab in VASP, in PBEsol and then r²SCAN and then HSE06, with its answer to a field (133 atoms): 1,805 s on 16 vCPUs (AMD EPYC).", "a core hole of a slab in VASP, in PBEsol and then r²SCAN and then HSE06, 6 runs (133 atoms): 807 to 1,239 s each on 16 vCPUs (AMD EPYC)."]}